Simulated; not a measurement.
{"formula": "ErZn", "space_group": "Pm-3m", "property": "optical response and colour of a metal", "method": {"name": "r²SCAN", "program": "our DFT code", "known_error": "In our tests on 21 metals, its reflectance near 633 nm missed the measured one by 4 percentage points in the median, but by 19 to 28 in copper, TiN and AuAl₂, and in an earlier test by 38 in VN."}, "notes": ["The spectrum is that of independent particles, without local fields or spin–orbit coupling. The free electrons' damping isn't calculated, but taken as 0.1 eV. The transitions between bands are smeared by 0.1 eV, and their lifetimes, which would smooth peaks and dips, are left out.", "A reflectance is a flat surface's at normal incidence, and the colour is that of its mirror reflection in daylight. They and ε are means over polarisations. The film is free-standing and has that mean ε, and the sunlight is AM1.5G. The sphere is far smaller than the wavelength, and a value for a range is a mean over photon energy.", "The 4f electrons of Er are held in the core, so every transition from or to them is missing.", "The lowest plasmon is taken as the first energy at which ε₁ rises through zero with an ε₂ under 2, or under 5 if that zero is sharp. The strongest peak of energy loss can lie far higher. Over 8 eV ε₁ often grazes zero, so the plasmon can be many eV wide, and another zero could have counted. Its energy hasn't been tested against measurement.", "The remaining notes are on the crystal's structure and ground state.", "Er is calculated as trivalent, with its 4f electrons held in the core, so their moment and levels are left out. Its PAW file is pslibrary's, regenerated with an added f projector that was set by agreement with VASP."], "values": {"unscreened_plasma_energy_of_free_electrons_eV": 4.65, "lowest_plasmon_eV": 13.22, "interband_onset_eV": null, "reflectance_percent": {"450 nm": 48, "550 nm": 52, "633 nm": 50, "650 nm": 50}, "permittivity_at_633_nm": {"ε1": 2.8, "ε2": 18}, "interband_ε2": {"0.5 eV": 9.5, "0.75 eV": 11, "1 eV": 12, "1.25 eV": 19, "1.5 eV": 19, "2 eV": 18, "3 eV": 14, "5 eV": 5.4}, "colour_CIELAB": {"L*": 77, "a*": -1, "b*": 2, "C*": 2}, "sunlight_absorbed_by_an_opaque_piece_percent": 47, "daylight_through_a_10_nm_film_percent": 25, "absorption_of_a_small_sphere_in_water_um2_per_um3": {"400 to 700 nm": 16, "700 to 1350 nm": 6.7}, "mean_interband_ε2_from_800_to_2500_nm": 14}, "structure": {"cell": {"a": 3.509}, "sites": [["Er", "1a", 0, 0, 0], ["Zn", "1b", 0.5, 0.5, 0.5]], "relaxed_in": "r²SCAN", "starting_structure": "a calculated one from the Materials Project"}, "ground_state": {"method": "r²SCAN", "program": "our DFT code", "energy_above_hull_meV_per_atom": 0, "magnetic_order_without_4f_moments": "none"}, "notes_on_the_results": {"notes": ["The mean ε₁ first rises through zero at 0.99 eV, but with an ε₂ of 14 that is too damped to count as a plasmon. The lowest zero that is sharp, or has little loss, is the plasmon at 13.22 eV.", "Up to 8 eV, the mean ε₂ of the transitions between bands has local peaks of 20 at 1.7 eV and 6.8 at 7.1 eV. It is already over 1 at 0.3 eV, the lowest energy that is looked at, so no onset is given. A clear window, in which it stays under 1 just above the plasmon, is looked for only where the plasmon lies under 5 eV.", "The absorption of a small sphere of it in water has no strong, clear peak between 0.5 and 5 eV, but rises to 99 μm² per μm³ by 5 eV. The sphere's plasmon needs ε₁ near −3.5 and a small ε₂."]}, "run_times": {"this_property": ["Our DFT code, r²SCAN single point with independent-particle optics (2 atoms, 1,372 k-points, 19 empty bands): 13 s on 4 vCPUs (AMD EPYC)."]}}